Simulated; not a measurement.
{"formula": "CeFe(PO4)2", "space_group": "P-3", "property": "effective masses", "method": {"name": "r²SCAN+U without spin–orbit coupling or phonons, as the bare bands' conductivity masses, averaged over each edge's carriers at 300 K", "program": "The DFT code and BoltzTraP2 26.3.1"}, "notes": ["A carrier's mass is the harmonic mean over directions.", "The distance to the next band is the least at one k-point, among the states within 0.1 eV of the edge.", "The masses are averaged over magnetic domains.", "The moments are held in their order, which a real crystal may have lost at 300 K. Another order, even of nearly the same energy, can halve or double a heavy mass.", "Values are capped at 50 mₑ. A heavier mass is only rough, and the interpolation's noise can make it far too light.", "These masses can depend strongly on the U, and with the same U two codes differed by a quarter in one of our tests. Real carriers in such a crystal may hop as small polarons, which are left out.", "The remaining notes are on the crystal's structure and ground state.", "An order of f orbitals can distort a crystal far more here than it really does.", "In our tests on oxides, the gap in r²SCAN with a U missed measured ones by 0.5 eV on average, and was about as often too wide as too narrow.", "r²SCAN+U can choose the wrong magnetic order, or give one to a crystal that really has none."], "caution": "Some of these results are doubtful; see the notes after them.", "values": {"electron_mass_mₑ": 12, "electron_masses_by_direction_mₑ": {"in the ab plane": 8.4, "along c": "over 50"}, "electron_density_of_states_mass_mₑ": 14, "effective_density_of_conduction_states_at_300_K_per_cm3": 1.2e+21, "distance_to_the_next_conduction_band_of_its_spin_eV": 0.0, "hole_mass_mₑ": "over 50", "hole_masses_by_direction_mₑ": {"in the ab plane": "over 50", "along c": "over 50"}, "hole_density_of_states_mass_mₑ": 37, "effective_density_of_valence_states_at_300_K_per_cm3": 5.6e+21, "distance_to_the_next_valence_band_of_its_spin_eV": 1.68}, "structure": {"cell": {"a": 4.97, "c": 6.841}, "sites": [["Ce", "1a", 0, 0, 0], ["Fe", "1b", 0, 0, 0.5], ["P", "2d", "1/3", "2/3", 0.2417], ["O", "2d", "1/3", "2/3", 0.0181], ["O", "6g", 0.0928, 0.3388, 0.3103]], "relaxed_in": "r²SCAN+U (U = 1 eV on Ce and 2.5 eV on Fe)", "starting_structure": "a calculated one from the Alexandria database"}, "ground_state": {"method": "r²SCAN+U", "program": "dft", "energy_above_hull_meV_per_atom": 42, "magnetic_order": "antiferromagnetic"}, "notes_on_the_results": {"notes": ["Electrons: 8.38 mₑ in the ab plane and 120 along c, with a harmonic mean of 12.1. Their density-of-states mass, with all bands and valleys, is 13.5 mₑ. At the edge's own wavevector, the next band of its spin lies 0.09 eV higher. Among the states within 0.1 eV of the edge, that vertical distance falls to zero.", "Holes: 3300 mₑ in the ab plane and 2400 along c, with a harmonic mean of 2900. Their density-of-states mass, with all bands and valleys, is 36.6 mₑ. At the edge's own wavevector, the next band of its spin lies 1.69 eV lower. Among the states within 0.1 eV of the edge, that vertical distance falls to about 1.68 eV.", "The gap of these bands, 1.15 eV, is well under HSE06's, 2.78, but HSE06 can overstate the gaps of such compounds, so either may be the nearer.", "The conduction band may be cerium's 4f, which r²SCAN misplaces.", "The magnetic cell is twice as large as the crystal's primitive cell. That folds the bands, so the next band can be the same one, brought from another wavevector.", "The remaining notes are on the crystal's structure and ground state.", "The crystal's relaxation began in space group P-3m1 with 12 atoms in the primitive cell, and didn't keep that symmetry."], "on_the_method": {"known_error": "We have no test on magnets or on bands as narrow as its electrons' and holes', whose masses depend strongly on the functional and the U, and whose real carriers often hop as small polarons."}}, "run_times": {"this_property": ["r²SCAN+U single point with band energies, 4 runs (24 atoms, 144 k-points, spin-polarised): from 58 s (bands at 320 k-points) to 2.0 min (bands at 85 k-points) on 16 vCPUs, summing to 6.7 min.", "BoltzTraP2, band interpolation and Boltzmann transport (24 atoms, 8 bands, 344 irreducible k-points): 3 s on 4 vCPUs (AMD EPYC).", "Together these used 1.8 vCPU-hours."]}}